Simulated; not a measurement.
{"series": "H, at the vacancy that O99 leaves in a stack of HfO₂/SiO₂ on Si(001), and in stacks of the same bonding, by the channel's share of Ge", "what_changes": "the channel's share of Ge", "about": "These values are gathered from the members' own records, and the series may have further members that aren't given here. A pair of members is compared in the methods that have both. The methods disagree on it if two put it in opposite orders, each by more than any stated margin, and it's otherwise too close to tell if one is within that margin. Signs are counted likewise. A percentage is null where the mean size is within the margin. Agreement between methods doesn't show that they're right.", "quantities": [{"quantity": "the binding energy against the free atoms or radicals, in eV, with the Fermi level at mid-gap in the material that each member names", "methods_and_checks": [{"for": ["0%: a vacancy of O, with Si"], "about": "Plane-wave PAW DFT, with waves that fade out about a cutoff of 510 eV and end at 561, the one k-point (¼, ¼, ¼) and 0.01 eV of Gaussian smearing. The meta-GGA r²SCAN and the screened hybrid HSE06 each relaxed all the atoms, at a fixed lattice. The learned potential PET-MAD proposed the forms. Each defect is in its lowest held charge, and a group such as OH is whole unless a note says otherwise. A layer's band edges are calculated apart, in the same functional on a k-mesh, and lined up by the potential at its inner atoms. They are the bulk material's, and lack a thin layer's confinement, though a monolayer's are those of the lone sheet. A crystal's have r²SCAN's shift from spin–orbit coupling, which nothing else has, and a glass's lie in the tails of its bands. Against 10 measured activation energies of H₂'s reaction with dangling bonds and of the H's loss, with zero-point terms, HSE06 was 0.35 eV off on average (16% of their size). That missed our marks, but beat predicting no change between like cases. The others' mean misses were: HISS 0.36 eV (17%), r²SCAN 0.39 eV (18%). At the Si and Ge of a channel, its barriers counted from H₂ in the gas were on average 0.33 eV too low (21%), and its energies to free an H atom 0.48 eV too high (18%). Some of the measured barriers count from H₂ dissolved in the oxide, which could move that first error by 0.1 eV (6%) either way. Those are all in Si, SiGe, SiC or SiO₂, and no other material's, passivant's or step's energy was checked. r²SCAN's anharmonic X–H stretches were on average 2.6% from 12 measured ones, some of them on free surfaces. That failed our check, as it did no better between like cases than predicting no change. Against 10 measured levels of dangling bonds at Si and SiC under SiO₂, HSE06 was 0.58 eV off on average (28% of the gap). That failed our check, as it did no better between like cases than predicting no change. On Si its +1/0 levels were on average 0.31 eV too low (28%), and its 0/−1 levels 0.13 eV too high (12%). On SiC those of a C adatom over a second-layer C, which may not be the measured centre, were 2.01 eV too high (62%). Against 46 measured levels of main-group defects in bulk crystals, placed in the middle of such stacks' channels, HSE06 gave a value for 43, and was 0.13 eV off on average (7% of the gap). That missed our marks, but beat predicting no change between like cases. Against 24 measured levels of transition metals placed likewise, HSE06 was 0.18 eV off on average (13% of the gap). That passed our check. Against 9 measured levels in insulators, which are less surely assigned, HSE06 gave a value for 7, and was 0.54 eV off on average (8% of the insulator's calculated gap), mostly too low. That missed our marks, but beat predicting no change between like cases. Against 36 measured valence offsets at insulators, HSE06 was 0.73 eV off on average (36% of their size), mostly too low. That missed our marks, but beat predicting no change between like cases. HSE06's isotropic hyperfine couplings were a median of 22% from 9 measured ones. That missed our marks, but beat predicting no change between like cases. For HfO₂/SiO₂ on Si(001), the HSE06 barrier for holes from Si into amorphous SiO₂, as a mean over its interfaces, is 0.61 eV (14%) under the median of 4 laboratories' measurements. For HfO₂/SiO₂ on Si(001), the HSE06 barrier for holes from amorphous HfO₂ into amorphous SiO₂, as a mean over its interfaces, is 0.54 eV (53%) under the median of 2 laboratories' measurements. For HfO₂/SiO₂ on Si(001), the HSE06 barrier for electrons from the valence edge of Si into amorphous SiO₂, as a mean over its interfaces, is 0.63 eV (15%) under the median of 2 laboratories' measurements. "}, {"for": ["25%: a vacancy of O, with Si₀.₇₅Ge₀.₂₅"], "about": "Plane-wave PAW DFT, with waves that fade out about a cutoff of 510 eV and end at 561, the one k-point (¼, ¼, ¼) and 0.01 eV of Gaussian smearing. The meta-GGA r²SCAN and the screened hybrid HSE06 each relaxed all the atoms, at a fixed lattice. The learned potential PET-MAD proposed the forms. Each defect is in its lowest held charge, and a group such as OH is whole unless a note says otherwise. A layer's band edges are calculated apart, in the same functional on a k-mesh, and lined up by the potential at its inner atoms. They are the bulk material's, and lack a thin layer's confinement, though a monolayer's are those of the lone sheet. A crystal's have r²SCAN's shift from spin–orbit coupling, which nothing else has, and a glass's lie in the tails of its bands. Against 10 measured activation energies of H₂'s reaction with dangling bonds and of the H's loss, with zero-point terms, HSE06 was 0.35 eV off on average (16% of their size). That missed our marks, but beat predicting no change between like cases. The others' mean misses were: HISS 0.36 eV (17%), r²SCAN 0.39 eV (18%). At the Si and Ge of a channel, its barriers counted from H₂ in the gas were on average 0.33 eV too low (21%), and its energies to free an H atom 0.48 eV too high (18%). Some of the measured barriers count from H₂ dissolved in the oxide, which could move that first error by 0.1 eV (6%) either way. Those are all in Si, SiGe, SiC or SiO₂, and no other material's, passivant's or step's energy was checked. r²SCAN's anharmonic X–H stretches were on average 2.6% from 12 measured ones, some of them on free surfaces. That failed our check, as it did no better between like cases than predicting no change. Against 10 measured levels of dangling bonds at Si and SiC under SiO₂, HSE06 was 0.58 eV off on average (28% of the gap). That failed our check, as it did no better between like cases than predicting no change. On Si its +1/0 levels were on average 0.31 eV too low (28%), and its 0/−1 levels 0.13 eV too high (12%). On SiC those of a C adatom over a second-layer C, which may not be the measured centre, were 2.01 eV too high (62%). Against 46 measured levels of main-group defects in bulk crystals, placed in the middle of such stacks' channels, HSE06 gave a value for 43, and was 0.13 eV off on average (7% of the gap). That missed our marks, but beat predicting no change between like cases. Against 24 measured levels of transition metals placed likewise, HSE06 was 0.18 eV off on average (13% of the gap). That passed our check. Against 9 measured levels in insulators, which are less surely assigned, HSE06 gave a value for 7, and was 0.54 eV off on average (8% of the insulator's calculated gap), mostly too low. That missed our marks, but beat predicting no change between like cases. Against 36 measured valence offsets at insulators, HSE06 was 0.73 eV off on average (36% of their size), mostly too low. That missed our marks, but beat predicting no change between like cases. HSE06's isotropic hyperfine couplings were a median of 22% from 9 measured ones. That missed our marks, but beat predicting no change between like cases. For HfO₂/SiO₂ on Si₀.₇₅Ge₀.₂₅(001), the HSE06 barrier for holes from amorphous HfO₂ into amorphous SiO₂, as a mean over its interfaces, is 0.54 eV (53%) under the median of 2 laboratories' measurements. "}], "members": [{"member": "0%: a vacancy of O, with Si", "note": "At mid-gap HSE06 has the charge 0 when bare, and +1 with the passivant. Bare: In r²SCAN the search found a lower electronic state for charge −2, whose energy is given without a relaxation of its own.", "HSE06": 1.59, "HISS": 1.66, "r²SCAN": 1.67}, {"member": "25%: a vacancy of O, with Si₀.₇₅Ge₀.₂₅", "note": "At mid-gap HSE06 has the charge 0 when bare, and +1 with the passivant.", "HSE06": 1.51, "HISS": 1.56, "r²SCAN": 1.59}], "agreement": {"margin": 0.05, "all methods": {"on_each_member's_sign": {"agree": 2, "disagree": 0}, "on_each_pair's_order": {"agree": 1, "disagree": 0}}, "HISS against HSE06": {"on_each_member's_sign": {"agree": 2, "disagree": 0}, "on_each_pair's_order": {"agree": 1, "disagree": 0}, "mean_difference": 0.06, "mean_absolute_difference_as_percent_of_the_mean_size": 3.9, "mean_absolute_difference_in_changes_between_members_as_percent_of_their_mean_size": 25.0}, "r²SCAN against HSE06": {"on_each_member's_sign": {"agree": 2, "disagree": 0}, "on_each_pair's_order": {"agree": 1, "disagree": 0}, "mean_difference": 0.08, "mean_absolute_difference_as_percent_of_the_mean_size": 5.2, "mean_absolute_difference_in_changes_between_members_as_percent_of_their_mean_size": 0.0}}}, {"quantity": "the energy that passivation takes up, in eV, with atoms exchanged with their elements and the Fermi level at mid-gap in the material that each member names", "methods_and_checks": [{"for": ["0%: a vacancy of O, with Si"], "about": "Plane-wave PAW DFT, with waves that fade out about a cutoff of 510 eV and end at 561, the one k-point (¼, ¼, ¼) and 0.01 eV of Gaussian smearing. The meta-GGA r²SCAN and the screened hybrid HSE06 each relaxed all the atoms, at a fixed lattice. The learned potential PET-MAD proposed the forms. Each defect is in its lowest held charge, and a group such as OH is whole unless a note says otherwise. A layer's band edges are calculated apart, in the same functional on a k-mesh, and lined up by the potential at its inner atoms. They are the bulk material's, and lack a thin layer's confinement, though a monolayer's are those of the lone sheet. A crystal's have r²SCAN's shift from spin–orbit coupling, which nothing else has, and a glass's lie in the tails of its bands. Against 10 measured activation energies of H₂'s reaction with dangling bonds and of the H's loss, with zero-point terms, HSE06 was 0.35 eV off on average (16% of their size). That missed our marks, but beat predicting no change between like cases. The others' mean misses were: HISS 0.36 eV (17%), r²SCAN 0.39 eV (18%). At the Si and Ge of a channel, its barriers counted from H₂ in the gas were on average 0.33 eV too low (21%), and its energies to free an H atom 0.48 eV too high (18%). Some of the measured barriers count from H₂ dissolved in the oxide, which could move that first error by 0.1 eV (6%) either way. Those are all in Si, SiGe, SiC or SiO₂, and no other material's, passivant's or step's energy was checked. r²SCAN's anharmonic X–H stretches were on average 2.6% from 12 measured ones, some of them on free surfaces. That failed our check, as it did no better between like cases than predicting no change. Against 10 measured levels of dangling bonds at Si and SiC under SiO₂, HSE06 was 0.58 eV off on average (28% of the gap). That failed our check, as it did no better between like cases than predicting no change. On Si its +1/0 levels were on average 0.31 eV too low (28%), and its 0/−1 levels 0.13 eV too high (12%). On SiC those of a C adatom over a second-layer C, which may not be the measured centre, were 2.01 eV too high (62%). Against 46 measured levels of main-group defects in bulk crystals, placed in the middle of such stacks' channels, HSE06 gave a value for 43, and was 0.13 eV off on average (7% of the gap). That missed our marks, but beat predicting no change between like cases. Against 24 measured levels of transition metals placed likewise, HSE06 was 0.18 eV off on average (13% of the gap). That passed our check. Against 9 measured levels in insulators, which are less surely assigned, HSE06 gave a value for 7, and was 0.54 eV off on average (8% of the insulator's calculated gap), mostly too low. That missed our marks, but beat predicting no change between like cases. Against 36 measured valence offsets at insulators, HSE06 was 0.73 eV off on average (36% of their size), mostly too low. That missed our marks, but beat predicting no change between like cases. HSE06's isotropic hyperfine couplings were a median of 22% from 9 measured ones. That missed our marks, but beat predicting no change between like cases. For HfO₂/SiO₂ on Si(001), the HSE06 barrier for holes from Si into amorphous SiO₂, as a mean over its interfaces, is 0.61 eV (14%) under the median of 4 laboratories' measurements. For HfO₂/SiO₂ on Si(001), the HSE06 barrier for holes from amorphous HfO₂ into amorphous SiO₂, as a mean over its interfaces, is 0.54 eV (53%) under the median of 2 laboratories' measurements. For HfO₂/SiO₂ on Si(001), the HSE06 barrier for electrons from the valence edge of Si into amorphous SiO₂, as a mean over its interfaces, is 0.63 eV (15%) under the median of 2 laboratories' measurements. "}, {"for": ["25%: a vacancy of O, with Si₀.₇₅Ge₀.₂₅"], "about": "Plane-wave PAW DFT, with waves that fade out about a cutoff of 510 eV and end at 561, the one k-point (¼, ¼, ¼) and 0.01 eV of Gaussian smearing. The meta-GGA r²SCAN and the screened hybrid HSE06 each relaxed all the atoms, at a fixed lattice. The learned potential PET-MAD proposed the forms. Each defect is in its lowest held charge, and a group such as OH is whole unless a note says otherwise. A layer's band edges are calculated apart, in the same functional on a k-mesh, and lined up by the potential at its inner atoms. They are the bulk material's, and lack a thin layer's confinement, though a monolayer's are those of the lone sheet. A crystal's have r²SCAN's shift from spin–orbit coupling, which nothing else has, and a glass's lie in the tails of its bands. Against 10 measured activation energies of H₂'s reaction with dangling bonds and of the H's loss, with zero-point terms, HSE06 was 0.35 eV off on average (16% of their size). That missed our marks, but beat predicting no change between like cases. The others' mean misses were: HISS 0.36 eV (17%), r²SCAN 0.39 eV (18%). At the Si and Ge of a channel, its barriers counted from H₂ in the gas were on average 0.33 eV too low (21%), and its energies to free an H atom 0.48 eV too high (18%). Some of the measured barriers count from H₂ dissolved in the oxide, which could move that first error by 0.1 eV (6%) either way. Those are all in Si, SiGe, SiC or SiO₂, and no other material's, passivant's or step's energy was checked. r²SCAN's anharmonic X–H stretches were on average 2.6% from 12 measured ones, some of them on free surfaces. That failed our check, as it did no better between like cases than predicting no change. Against 10 measured levels of dangling bonds at Si and SiC under SiO₂, HSE06 was 0.58 eV off on average (28% of the gap). That failed our check, as it did no better between like cases than predicting no change. On Si its +1/0 levels were on average 0.31 eV too low (28%), and its 0/−1 levels 0.13 eV too high (12%). On SiC those of a C adatom over a second-layer C, which may not be the measured centre, were 2.01 eV too high (62%). Against 46 measured levels of main-group defects in bulk crystals, placed in the middle of such stacks' channels, HSE06 gave a value for 43, and was 0.13 eV off on average (7% of the gap). That missed our marks, but beat predicting no change between like cases. Against 24 measured levels of transition metals placed likewise, HSE06 was 0.18 eV off on average (13% of the gap). That passed our check. Against 9 measured levels in insulators, which are less surely assigned, HSE06 gave a value for 7, and was 0.54 eV off on average (8% of the insulator's calculated gap), mostly too low. That missed our marks, but beat predicting no change between like cases. Against 36 measured valence offsets at insulators, HSE06 was 0.73 eV off on average (36% of their size), mostly too low. That missed our marks, but beat predicting no change between like cases. HSE06's isotropic hyperfine couplings were a median of 22% from 9 measured ones. That missed our marks, but beat predicting no change between like cases. For HfO₂/SiO₂ on Si₀.₇₅Ge₀.₂₅(001), the HSE06 barrier for holes from amorphous HfO₂ into amorphous SiO₂, as a mean over its interfaces, is 0.54 eV (53%) under the median of 2 laboratories' measurements. "}], "members": [{"member": "0%: a vacancy of O, with Si", "note": "At mid-gap HSE06 has the charge 0 when bare, and +1 with the passivant. Bare: In r²SCAN the search found a lower electronic state for charge −2, whose energy is given without a relaxation of its own.", "HSE06": 0.67, "HISS": 0.6, "r²SCAN": 0.66}, {"member": "25%: a vacancy of O, with Si₀.₇₅Ge₀.₂₅", "note": "At mid-gap HSE06 has the charge 0 when bare, and +1 with the passivant.", "HSE06": 0.76, "HISS": 0.7, "r²SCAN": 0.74}], "agreement": {"margin": 0.05, "all methods": {"on_each_member's_sign": {"agree": 2, "disagree": 0}, "on_each_pair's_order": {"agree": 1, "disagree": 0}}, "HISS against HSE06": {"on_each_member's_sign": {"agree": 2, "disagree": 0}, "on_each_pair's_order": {"agree": 1, "disagree": 0}, "mean_difference": -0.065, "mean_absolute_difference_as_percent_of_the_mean_size": 9.1, "mean_absolute_difference_in_changes_between_members_as_percent_of_their_mean_size": 11.1}, "r²SCAN against HSE06": {"on_each_member's_sign": {"agree": 2, "disagree": 0}, "on_each_pair's_order": {"agree": 1, "disagree": 0}, "mean_difference": -0.015, "mean_absolute_difference_as_percent_of_the_mean_size": 2.1, "mean_absolute_difference_in_changes_between_members_as_percent_of_their_mean_size": 11.1}}}, {"quantity": "the level +1/0 with the passivant, in eV over the valence edge of the material that each member names", "methods_and_checks": [{"for": ["0%: a vacancy of O, with Si"], "about": "Plane-wave PAW DFT, with waves that fade out about a cutoff of 510 eV and end at 561, the one k-point (¼, ¼, ¼) and 0.01 eV of Gaussian smearing. The meta-GGA r²SCAN and the screened hybrid HSE06 each relaxed all the atoms, at a fixed lattice. The learned potential PET-MAD proposed the forms. Each defect is in its lowest held charge, and a group such as OH is whole unless a note says otherwise. A layer's band edges are calculated apart, in the same functional on a k-mesh, and lined up by the potential at its inner atoms. They are the bulk material's, and lack a thin layer's confinement, though a monolayer's are those of the lone sheet. A crystal's have r²SCAN's shift from spin–orbit coupling, which nothing else has, and a glass's lie in the tails of its bands. Against 10 measured activation energies of H₂'s reaction with dangling bonds and of the H's loss, with zero-point terms, HSE06 was 0.35 eV off on average (16% of their size). That missed our marks, but beat predicting no change between like cases. The others' mean misses were: HISS 0.36 eV (17%), r²SCAN 0.39 eV (18%). At the Si and Ge of a channel, its barriers counted from H₂ in the gas were on average 0.33 eV too low (21%), and its energies to free an H atom 0.48 eV too high (18%). Some of the measured barriers count from H₂ dissolved in the oxide, which could move that first error by 0.1 eV (6%) either way. Those are all in Si, SiGe, SiC or SiO₂, and no other material's, passivant's or step's energy was checked. r²SCAN's anharmonic X–H stretches were on average 2.6% from 12 measured ones, some of them on free surfaces. That failed our check, as it did no better between like cases than predicting no change. Against 10 measured levels of dangling bonds at Si and SiC under SiO₂, HSE06 was 0.58 eV off on average (28% of the gap). That failed our check, as it did no better between like cases than predicting no change. On Si its +1/0 levels were on average 0.31 eV too low (28%), and its 0/−1 levels 0.13 eV too high (12%). On SiC those of a C adatom over a second-layer C, which may not be the measured centre, were 2.01 eV too high (62%). Against 46 measured levels of main-group defects in bulk crystals, placed in the middle of such stacks' channels, HSE06 gave a value for 43, and was 0.13 eV off on average (7% of the gap). That missed our marks, but beat predicting no change between like cases. Against 24 measured levels of transition metals placed likewise, HSE06 was 0.18 eV off on average (13% of the gap). That passed our check. Against 9 measured levels in insulators, which are less surely assigned, HSE06 gave a value for 7, and was 0.54 eV off on average (8% of the insulator's calculated gap), mostly too low. That missed our marks, but beat predicting no change between like cases. Against 36 measured valence offsets at insulators, HSE06 was 0.73 eV off on average (36% of their size), mostly too low. That missed our marks, but beat predicting no change between like cases. HSE06's isotropic hyperfine couplings were a median of 22% from 9 measured ones. That missed our marks, but beat predicting no change between like cases. For HfO₂/SiO₂ on Si(001), the HSE06 barrier for holes from Si into amorphous SiO₂, as a mean over its interfaces, is 0.61 eV (14%) under the median of 4 laboratories' measurements. For HfO₂/SiO₂ on Si(001), the HSE06 barrier for holes from amorphous HfO₂ into amorphous SiO₂, as a mean over its interfaces, is 0.54 eV (53%) under the median of 2 laboratories' measurements. For HfO₂/SiO₂ on Si(001), the HSE06 barrier for electrons from the valence edge of Si into amorphous SiO₂, as a mean over its interfaces, is 0.63 eV (15%) under the median of 2 laboratories' measurements. "}, {"for": ["25%: a vacancy of O, with Si₀.₇₅Ge₀.₂₅"], "about": "Plane-wave PAW DFT, with waves that fade out about a cutoff of 510 eV and end at 561, the one k-point (¼, ¼, ¼) and 0.01 eV of Gaussian smearing. The meta-GGA r²SCAN and the screened hybrid HSE06 each relaxed all the atoms, at a fixed lattice. The learned potential PET-MAD proposed the forms. Each defect is in its lowest held charge, and a group such as OH is whole unless a note says otherwise. A layer's band edges are calculated apart, in the same functional on a k-mesh, and lined up by the potential at its inner atoms. They are the bulk material's, and lack a thin layer's confinement, though a monolayer's are those of the lone sheet. A crystal's have r²SCAN's shift from spin–orbit coupling, which nothing else has, and a glass's lie in the tails of its bands. Against 10 measured activation energies of H₂'s reaction with dangling bonds and of the H's loss, with zero-point terms, HSE06 was 0.35 eV off on average (16% of their size). That missed our marks, but beat predicting no change between like cases. The others' mean misses were: HISS 0.36 eV (17%), r²SCAN 0.39 eV (18%). At the Si and Ge of a channel, its barriers counted from H₂ in the gas were on average 0.33 eV too low (21%), and its energies to free an H atom 0.48 eV too high (18%). Some of the measured barriers count from H₂ dissolved in the oxide, which could move that first error by 0.1 eV (6%) either way. Those are all in Si, SiGe, SiC or SiO₂, and no other material's, passivant's or step's energy was checked. r²SCAN's anharmonic X–H stretches were on average 2.6% from 12 measured ones, some of them on free surfaces. That failed our check, as it did no better between like cases than predicting no change. Against 10 measured levels of dangling bonds at Si and SiC under SiO₂, HSE06 was 0.58 eV off on average (28% of the gap). That failed our check, as it did no better between like cases than predicting no change. On Si its +1/0 levels were on average 0.31 eV too low (28%), and its 0/−1 levels 0.13 eV too high (12%). On SiC those of a C adatom over a second-layer C, which may not be the measured centre, were 2.01 eV too high (62%). Against 46 measured levels of main-group defects in bulk crystals, placed in the middle of such stacks' channels, HSE06 gave a value for 43, and was 0.13 eV off on average (7% of the gap). That missed our marks, but beat predicting no change between like cases. Against 24 measured levels of transition metals placed likewise, HSE06 was 0.18 eV off on average (13% of the gap). That passed our check. Against 9 measured levels in insulators, which are less surely assigned, HSE06 gave a value for 7, and was 0.54 eV off on average (8% of the insulator's calculated gap), mostly too low. That missed our marks, but beat predicting no change between like cases. Against 36 measured valence offsets at insulators, HSE06 was 0.73 eV off on average (36% of their size), mostly too low. That missed our marks, but beat predicting no change between like cases. HSE06's isotropic hyperfine couplings were a median of 22% from 9 measured ones. That missed our marks, but beat predicting no change between like cases. For HfO₂/SiO₂ on Si₀.₇₅Ge₀.₂₅(001), the HSE06 barrier for holes from amorphous HfO₂ into amorphous SiO₂, as a mean over its interfaces, is 0.54 eV (53%) under the median of 2 laboratories' measurements. "}], "members": [{"member": "0%: a vacancy of O, with Si", "note": "In HSE06 these two charges are never the lowest together. Bare: In r²SCAN the search found a lower electronic state for charge −2, whose energy is given without a relaxation of its own.", "HSE06": 0.9, "HISS": 1.03, "TASK": 0.77, "r²SCAN": 0.63}, {"member": "25%: a vacancy of O, with Si₀.₇₅Ge₀.₂₅", "note": "In HSE06 these two charges are never the lowest together.", "HSE06": 0.65, "HISS": 0.77, "TASK": 0.55, "r²SCAN": 0.41}], "agreement": {"margin": 0.05, "HISS against HSE06": {"on_each_member's_sign": {"agree": 2, "disagree": 0}, "on_each_pair's_order": {"agree": 1, "disagree": 0}, "mean_difference": 0.125, "mean_absolute_difference_as_percent_of_the_mean_size": 16.1, "mean_absolute_difference_in_changes_between_members_as_percent_of_their_mean_size": 4.0}, "TASK against HSE06": {"on_each_member's_sign": {"agree": 2, "disagree": 0}, "on_each_pair's_order": {"agree": 1, "disagree": 0}, "mean_difference": -0.115, "mean_absolute_difference_as_percent_of_the_mean_size": 14.8, "mean_absolute_difference_in_changes_between_members_as_percent_of_their_mean_size": 12.0}, "r²SCAN against HSE06": {"on_each_member's_sign": {"agree": 2, "disagree": 0}, "on_each_pair's_order": {"agree": 1, "disagree": 0}, "mean_difference": -0.255, "mean_absolute_difference_as_percent_of_the_mean_size": 32.9, "mean_absolute_difference_in_changes_between_members_as_percent_of_their_mean_size": 12.0}}}, {"quantity": "the level +1/−1 with the passivant, in eV over the valence edge of the material that each member names", "methods_and_checks": [{"for": ["0%: a vacancy of O, with Si"], "about": "Plane-wave PAW DFT, with waves that fade out about a cutoff of 510 eV and end at 561, the one k-point (¼, ¼, ¼) and 0.01 eV of Gaussian smearing. The meta-GGA r²SCAN and the screened hybrid HSE06 each relaxed all the atoms, at a fixed lattice. The learned potential PET-MAD proposed the forms. Each defect is in its lowest held charge, and a group such as OH is whole unless a note says otherwise. A layer's band edges are calculated apart, in the same functional on a k-mesh, and lined up by the potential at its inner atoms. They are the bulk material's, and lack a thin layer's confinement, though a monolayer's are those of the lone sheet. A crystal's have r²SCAN's shift from spin–orbit coupling, which nothing else has, and a glass's lie in the tails of its bands. Against 10 measured activation energies of H₂'s reaction with dangling bonds and of the H's loss, with zero-point terms, HSE06 was 0.35 eV off on average (16% of their size). That missed our marks, but beat predicting no change between like cases. The others' mean misses were: HISS 0.36 eV (17%), r²SCAN 0.39 eV (18%). At the Si and Ge of a channel, its barriers counted from H₂ in the gas were on average 0.33 eV too low (21%), and its energies to free an H atom 0.48 eV too high (18%). Some of the measured barriers count from H₂ dissolved in the oxide, which could move that first error by 0.1 eV (6%) either way. Those are all in Si, SiGe, SiC or SiO₂, and no other material's, passivant's or step's energy was checked. r²SCAN's anharmonic X–H stretches were on average 2.6% from 12 measured ones, some of them on free surfaces. That failed our check, as it did no better between like cases than predicting no change. Against 10 measured levels of dangling bonds at Si and SiC under SiO₂, HSE06 was 0.58 eV off on average (28% of the gap). That failed our check, as it did no better between like cases than predicting no change. On Si its +1/0 levels were on average 0.31 eV too low (28%), and its 0/−1 levels 0.13 eV too high (12%). On SiC those of a C adatom over a second-layer C, which may not be the measured centre, were 2.01 eV too high (62%). Against 46 measured levels of main-group defects in bulk crystals, placed in the middle of such stacks' channels, HSE06 gave a value for 43, and was 0.13 eV off on average (7% of the gap). That missed our marks, but beat predicting no change between like cases. Against 24 measured levels of transition metals placed likewise, HSE06 was 0.18 eV off on average (13% of the gap). That passed our check. Against 9 measured levels in insulators, which are less surely assigned, HSE06 gave a value for 7, and was 0.54 eV off on average (8% of the insulator's calculated gap), mostly too low. That missed our marks, but beat predicting no change between like cases. Against 36 measured valence offsets at insulators, HSE06 was 0.73 eV off on average (36% of their size), mostly too low. That missed our marks, but beat predicting no change between like cases. HSE06's isotropic hyperfine couplings were a median of 22% from 9 measured ones. That missed our marks, but beat predicting no change between like cases. For HfO₂/SiO₂ on Si(001), the HSE06 barrier for holes from Si into amorphous SiO₂, as a mean over its interfaces, is 0.61 eV (14%) under the median of 4 laboratories' measurements. For HfO₂/SiO₂ on Si(001), the HSE06 barrier for holes from amorphous HfO₂ into amorphous SiO₂, as a mean over its interfaces, is 0.54 eV (53%) under the median of 2 laboratories' measurements. For HfO₂/SiO₂ on Si(001), the HSE06 barrier for electrons from the valence edge of Si into amorphous SiO₂, as a mean over its interfaces, is 0.63 eV (15%) under the median of 2 laboratories' measurements. "}, {"for": ["25%: a vacancy of O, with Si₀.₇₅Ge₀.₂₅"], "about": "Plane-wave PAW DFT, with waves that fade out about a cutoff of 510 eV and end at 561, the one k-point (¼, ¼, ¼) and 0.01 eV of Gaussian smearing. The meta-GGA r²SCAN and the screened hybrid HSE06 each relaxed all the atoms, at a fixed lattice. The learned potential PET-MAD proposed the forms. Each defect is in its lowest held charge, and a group such as OH is whole unless a note says otherwise. A layer's band edges are calculated apart, in the same functional on a k-mesh, and lined up by the potential at its inner atoms. They are the bulk material's, and lack a thin layer's confinement, though a monolayer's are those of the lone sheet. A crystal's have r²SCAN's shift from spin–orbit coupling, which nothing else has, and a glass's lie in the tails of its bands. Against 10 measured activation energies of H₂'s reaction with dangling bonds and of the H's loss, with zero-point terms, HSE06 was 0.35 eV off on average (16% of their size). That missed our marks, but beat predicting no change between like cases. The others' mean misses were: HISS 0.36 eV (17%), r²SCAN 0.39 eV (18%). At the Si and Ge of a channel, its barriers counted from H₂ in the gas were on average 0.33 eV too low (21%), and its energies to free an H atom 0.48 eV too high (18%). Some of the measured barriers count from H₂ dissolved in the oxide, which could move that first error by 0.1 eV (6%) either way. Those are all in Si, SiGe, SiC or SiO₂, and no other material's, passivant's or step's energy was checked. r²SCAN's anharmonic X–H stretches were on average 2.6% from 12 measured ones, some of them on free surfaces. That failed our check, as it did no better between like cases than predicting no change. Against 10 measured levels of dangling bonds at Si and SiC under SiO₂, HSE06 was 0.58 eV off on average (28% of the gap). That failed our check, as it did no better between like cases than predicting no change. On Si its +1/0 levels were on average 0.31 eV too low (28%), and its 0/−1 levels 0.13 eV too high (12%). On SiC those of a C adatom over a second-layer C, which may not be the measured centre, were 2.01 eV too high (62%). Against 46 measured levels of main-group defects in bulk crystals, placed in the middle of such stacks' channels, HSE06 gave a value for 43, and was 0.13 eV off on average (7% of the gap). That missed our marks, but beat predicting no change between like cases. Against 24 measured levels of transition metals placed likewise, HSE06 was 0.18 eV off on average (13% of the gap). That passed our check. Against 9 measured levels in insulators, which are less surely assigned, HSE06 gave a value for 7, and was 0.54 eV off on average (8% of the insulator's calculated gap), mostly too low. That missed our marks, but beat predicting no change between like cases. Against 36 measured valence offsets at insulators, HSE06 was 0.73 eV off on average (36% of their size), mostly too low. That missed our marks, but beat predicting no change between like cases. HSE06's isotropic hyperfine couplings were a median of 22% from 9 measured ones. That missed our marks, but beat predicting no change between like cases. For HfO₂/SiO₂ on Si₀.₇₅Ge₀.₂₅(001), the HSE06 barrier for holes from amorphous HfO₂ into amorphous SiO₂, as a mean over its interfaces, is 0.54 eV (53%) under the median of 2 laboratories' measurements. "}], "members": [{"member": "0%: a vacancy of O, with Si", "note": "Bare: In r²SCAN the search found a lower electronic state for charge −2, whose energy is given without a relaxation of its own.", "HSE06": 0.83, "HISS": 1.07, "TASK": 0.62, "r²SCAN": 0.58}, {"member": "25%: a vacancy of O, with Si₀.₇₅Ge₀.₂₅", "HSE06": 0.61, "HISS": 0.82, "TASK": 0.41, "r²SCAN": 0.38}], "agreement": {"margin": 0.05, "HISS against HSE06": {"on_each_member's_sign": {"agree": 2, "disagree": 0}, "on_each_pair's_order": {"agree": 1, "disagree": 0}, "mean_difference": 0.225, "mean_absolute_difference_as_percent_of_the_mean_size": 31.3, "mean_absolute_difference_in_changes_between_members_as_percent_of_their_mean_size": 13.6}, "TASK against HSE06": {"on_each_member's_sign": {"agree": 2, "disagree": 0}, "on_each_pair's_order": {"agree": 1, "disagree": 0}, "mean_difference": -0.205, "mean_absolute_difference_as_percent_of_the_mean_size": 28.5, "mean_absolute_difference_in_changes_between_members_as_percent_of_their_mean_size": 4.5}, "r²SCAN against HSE06": {"on_each_member's_sign": {"agree": 2, "disagree": 0}, "on_each_pair's_order": {"agree": 1, "disagree": 0}, "mean_difference": -0.24, "mean_absolute_difference_as_percent_of_the_mean_size": 33.3, "mean_absolute_difference_in_changes_between_members_as_percent_of_their_mean_size": 9.1}}}, {"quantity": "the level 0/−1 with the passivant, in eV over the valence edge of the material that each member names", "methods_and_checks": [{"for": ["0%: a vacancy of O, with Si"], "about": "Plane-wave PAW DFT, with waves that fade out about a cutoff of 510 eV and end at 561, the one k-point (¼, ¼, ¼) and 0.01 eV of Gaussian smearing. The meta-GGA r²SCAN and the screened hybrid HSE06 each relaxed all the atoms, at a fixed lattice. The learned potential PET-MAD proposed the forms. Each defect is in its lowest held charge, and a group such as OH is whole unless a note says otherwise. A layer's band edges are calculated apart, in the same functional on a k-mesh, and lined up by the potential at its inner atoms. They are the bulk material's, and lack a thin layer's confinement, though a monolayer's are those of the lone sheet. A crystal's have r²SCAN's shift from spin–orbit coupling, which nothing else has, and a glass's lie in the tails of its bands. Against 10 measured activation energies of H₂'s reaction with dangling bonds and of the H's loss, with zero-point terms, HSE06 was 0.35 eV off on average (16% of their size). That missed our marks, but beat predicting no change between like cases. The others' mean misses were: HISS 0.36 eV (17%), r²SCAN 0.39 eV (18%). At the Si and Ge of a channel, its barriers counted from H₂ in the gas were on average 0.33 eV too low (21%), and its energies to free an H atom 0.48 eV too high (18%). Some of the measured barriers count from H₂ dissolved in the oxide, which could move that first error by 0.1 eV (6%) either way. Those are all in Si, SiGe, SiC or SiO₂, and no other material's, passivant's or step's energy was checked. r²SCAN's anharmonic X–H stretches were on average 2.6% from 12 measured ones, some of them on free surfaces. That failed our check, as it did no better between like cases than predicting no change. Against 10 measured levels of dangling bonds at Si and SiC under SiO₂, HSE06 was 0.58 eV off on average (28% of the gap). That failed our check, as it did no better between like cases than predicting no change. On Si its +1/0 levels were on average 0.31 eV too low (28%), and its 0/−1 levels 0.13 eV too high (12%). On SiC those of a C adatom over a second-layer C, which may not be the measured centre, were 2.01 eV too high (62%). Against 46 measured levels of main-group defects in bulk crystals, placed in the middle of such stacks' channels, HSE06 gave a value for 43, and was 0.13 eV off on average (7% of the gap). That missed our marks, but beat predicting no change between like cases. Against 24 measured levels of transition metals placed likewise, HSE06 was 0.18 eV off on average (13% of the gap). That passed our check. Against 9 measured levels in insulators, which are less surely assigned, HSE06 gave a value for 7, and was 0.54 eV off on average (8% of the insulator's calculated gap), mostly too low. That missed our marks, but beat predicting no change between like cases. Against 36 measured valence offsets at insulators, HSE06 was 0.73 eV off on average (36% of their size), mostly too low. That missed our marks, but beat predicting no change between like cases. HSE06's isotropic hyperfine couplings were a median of 22% from 9 measured ones. That missed our marks, but beat predicting no change between like cases. For HfO₂/SiO₂ on Si(001), the HSE06 barrier for holes from Si into amorphous SiO₂, as a mean over its interfaces, is 0.61 eV (14%) under the median of 4 laboratories' measurements. For HfO₂/SiO₂ on Si(001), the HSE06 barrier for holes from amorphous HfO₂ into amorphous SiO₂, as a mean over its interfaces, is 0.54 eV (53%) under the median of 2 laboratories' measurements. For HfO₂/SiO₂ on Si(001), the HSE06 barrier for electrons from the valence edge of Si into amorphous SiO₂, as a mean over its interfaces, is 0.63 eV (15%) under the median of 2 laboratories' measurements. "}, {"for": ["25%: a vacancy of O, with Si₀.₇₅Ge₀.₂₅"], "about": "Plane-wave PAW DFT, with waves that fade out about a cutoff of 510 eV and end at 561, the one k-point (¼, ¼, ¼) and 0.01 eV of Gaussian smearing. The meta-GGA r²SCAN and the screened hybrid HSE06 each relaxed all the atoms, at a fixed lattice. The learned potential PET-MAD proposed the forms. Each defect is in its lowest held charge, and a group such as OH is whole unless a note says otherwise. A layer's band edges are calculated apart, in the same functional on a k-mesh, and lined up by the potential at its inner atoms. They are the bulk material's, and lack a thin layer's confinement, though a monolayer's are those of the lone sheet. A crystal's have r²SCAN's shift from spin–orbit coupling, which nothing else has, and a glass's lie in the tails of its bands. Against 10 measured activation energies of H₂'s reaction with dangling bonds and of the H's loss, with zero-point terms, HSE06 was 0.35 eV off on average (16% of their size). That missed our marks, but beat predicting no change between like cases. The others' mean misses were: HISS 0.36 eV (17%), r²SCAN 0.39 eV (18%). At the Si and Ge of a channel, its barriers counted from H₂ in the gas were on average 0.33 eV too low (21%), and its energies to free an H atom 0.48 eV too high (18%). Some of the measured barriers count from H₂ dissolved in the oxide, which could move that first error by 0.1 eV (6%) either way. Those are all in Si, SiGe, SiC or SiO₂, and no other material's, passivant's or step's energy was checked. r²SCAN's anharmonic X–H stretches were on average 2.6% from 12 measured ones, some of them on free surfaces. That failed our check, as it did no better between like cases than predicting no change. Against 10 measured levels of dangling bonds at Si and SiC under SiO₂, HSE06 was 0.58 eV off on average (28% of the gap). That failed our check, as it did no better between like cases than predicting no change. On Si its +1/0 levels were on average 0.31 eV too low (28%), and its 0/−1 levels 0.13 eV too high (12%). On SiC those of a C adatom over a second-layer C, which may not be the measured centre, were 2.01 eV too high (62%). Against 46 measured levels of main-group defects in bulk crystals, placed in the middle of such stacks' channels, HSE06 gave a value for 43, and was 0.13 eV off on average (7% of the gap). That missed our marks, but beat predicting no change between like cases. Against 24 measured levels of transition metals placed likewise, HSE06 was 0.18 eV off on average (13% of the gap). That passed our check. Against 9 measured levels in insulators, which are less surely assigned, HSE06 gave a value for 7, and was 0.54 eV off on average (8% of the insulator's calculated gap), mostly too low. That missed our marks, but beat predicting no change between like cases. Against 36 measured valence offsets at insulators, HSE06 was 0.73 eV off on average (36% of their size), mostly too low. That missed our marks, but beat predicting no change between like cases. HSE06's isotropic hyperfine couplings were a median of 22% from 9 measured ones. That missed our marks, but beat predicting no change between like cases. For HfO₂/SiO₂ on Si₀.₇₅Ge₀.₂₅(001), the HSE06 barrier for holes from amorphous HfO₂ into amorphous SiO₂, as a mean over its interfaces, is 0.54 eV (53%) under the median of 2 laboratories' measurements. "}], "members": [{"member": "0%: a vacancy of O, with Si", "note": "In HSE06 these two charges are never the lowest together. Bare: In r²SCAN the search found a lower electronic state for charge −2, whose energy is given without a relaxation of its own.", "HSE06": 0.76, "HISS": 1.1, "TASK": 0.46, "r²SCAN": 0.54}, {"member": "25%: a vacancy of O, with Si₀.₇₅Ge₀.₂₅", "note": "In HSE06 these two charges are never the lowest together.", "HSE06": 0.57, "HISS": 0.88, "TASK": 0.27, "r²SCAN": 0.35}], "agreement": {"margin": 0.05, "HISS against HSE06": {"on_each_member's_sign": {"agree": 2, "disagree": 0}, "on_each_pair's_order": {"agree": 1, "disagree": 0}, "mean_difference": 0.325, "mean_absolute_difference_as_percent_of_the_mean_size": 48.9, "mean_absolute_difference_in_changes_between_members_as_percent_of_their_mean_size": 15.8}, "TASK against HSE06": {"on_each_member's_sign": {"agree": 2, "disagree": 0}, "on_each_pair's_order": {"agree": 1, "disagree": 0}, "mean_difference": -0.3, "mean_absolute_difference_as_percent_of_the_mean_size": 45.1, "mean_absolute_difference_in_changes_between_members_as_percent_of_their_mean_size": 0.0}, "r²SCAN against HSE06": {"on_each_member's_sign": {"agree": 2, "disagree": 0}, "on_each_pair's_order": {"agree": 1, "disagree": 0}, "mean_difference": -0.22, "mean_absolute_difference_as_percent_of_the_mean_size": 33.1, "mean_absolute_difference_in_changes_between_members_as_percent_of_their_mean_size": 0.0}}}]}